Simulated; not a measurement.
{"formula": "V2CoRh", "space_group": "P4/mmm", "property": "relaxed structure and formation energy", "method": {"name": "r²SCAN", "program": "dft", "known_error": "On magnetic metals in our tests, it missed measured formation enthalpies by 0.08 eV per atom and volumes by 2% on average. Its competing phases and elements may have used any of our builds. Put on one zero, their energies agreed within 0.13 meV per atom in nine of ten, but about one magnetic run in fifty ended in another state."}, "notes": ["A learned potential took the relaxation's first steps, and DFT finished it. No distortion of lower symmetry was looked for, except any that an order of spins or orbitals brings, so the crystal may be unstable against one.", "The hull is built from a list of measured and predicted phases of these elements, in the same method. Most of those were relaxed by a learned potential and then loosely by DFT, which in a few left the potential's cell as it was.", "In our tests the cohesive energies of 22 transition metals missed by 0.4 eV per atom on average, and a compound carries its elements' errors in proportion.", "The states at the Fermi level are averaged over about 0.1 eV.", "The formation energy is relative to bcc V, ferromagnetic fcc Co (lower in r²SCAN than its usual form) and fcc Rh.", "Our list of phases has no other structure of this formula, so none was compared.", "r²SCAN puts the magnetic metals Cr, Fe and Co too low in energy beside many of their compounds, so one that has been made can seem unstable, most of all where that element is among its competing phases. In our tests, the formation energies of CoSb, Co₂P, Zr₂Co, HfCo₂, FeGe, FeSi and Cr₃Si lay about 0.1 to 0.2 eV per atom above measured ones, but those of Pt's alloys with Cr or Fe (CrPt₃, FePt, FePt₃ and Fe₃Pt) lay about as far below.", "r²SCAN can give a metal moments that are too large, or that the real one lacks, and can choose the wrong order."], "structure": {"cell": {"a": 2.704, "c": 6.916}, "sites": [["V", "2g", 0, 0, 0.2363], ["Co", "1c", 0.5, 0.5, 0], ["Rh", "1d", 0.5, 0.5, 0.5]], "relaxed_in": "r²SCAN", "before_relaxation": {"source": "a calculated one from the Alexandria database", "space_group": "P4/mmm", "cell": {"a": 2.682, "c": 7.095}, "sites": [["V", "2g", 0, 0, 0.2348], ["Co", "1c", 0.5, 0.5, 0], ["Rh", "1d", 0.5, 0.5, 0.5]]}}, "values": {"formation_energy_eV_per_atom": -0.22, "energy_above_hull_meV_per_atom": 79, "cohesive_energy_eV_per_atom": 5.1, "band_gap_eV": 0.0, "states_at_fermi_level_per_eV_per_atom": 1.02, "unenhanced_sommerfeld_coefficient_mJ_per_K2_per_mol_of_atoms": 2.41, "density_g_per_cm3": 8.66, "volume_Å3_per_atom": 12.64, "magnetic_order": "antiferromagnetic", "kind_of_order_is_decided_in_this_method": true, "net_moment_μB_per_formula_unit": 0.0, "dimensions_of_bonding": 3, "is_polar": false, "nearest_neighbours_Å": {"V–Co": 2.52, "V–Rh": 2.64}, "neighbours": {"V": "4 Co at 2.52 Å, 4 Rh at 2.64 Å and 4 V at 2.70 Å [cuboctahedron]", "Co": "8 V at 2.52 Å and 4 Co at 2.70 Å [cuboctahedron]", "Rh": "8 V at 2.64 Å and 4 Rh at 2.70 Å [cuboctahedron]"}, "shortest_distances_of_other_pairs_Å": {"Co–Rh": 3.46}, "lowest_mixture_of_other_formulas": [{"formula": "VCo", "space_group": "Pm-3m", "share_of_atoms": 0.5, "formation_energy_eV_per_atom": -0.155, "structure_is_from": "the Materials Project"}, {"formula": "VRh", "space_group": "Cmmm", "share_of_atoms": 0.5, "formation_energy_eV_per_atom": -0.442, "structure_is_from": "the Materials Project"}], "energy_above_that_mixture_meV_per_atom": 79}, "run_times": {"relaxation_and_ground_state": ["The learned potential PET-OMat, first guess at the structure, which DFT may not use (4 atoms): 11 s on 4 vCPUs (AMD EPYC).", "r²SCAN single point, 14 runs: from 7 s (4 atoms, 784 k-points, light settings) to 88 s (8 atoms, 400 k-points, spin-polarised, light settings) on 4 vCPUs (Intel Xeon), summing to 7.1 min.", "r²SCAN single point, 4 runs (8 atoms, spin-polarised): from 8 s (400 k-points, light settings) to 54 s (2,016 k-points) on 16 vCPUs, summing to 1.8 min.", "r²SCAN relaxation, 2 runs (4 atoms, 726 k-points, 7 steps): 20 s and 26 s (spin-polarised) on 4 vCPUs (Intel Xeon).", "r²SCAN relaxation, 6 runs (spin-polarised): from 12 s (8 atoms, 384 k-points, 6 steps) to 1.9 min (8 atoms, 2,016 k-points, 4 steps) on 16 vCPUs, summing to 3.5 min.", "r²SCAN single point with band energies (8 atoms, 2,016 k-points, bands at 209 k-points, spin-polarised): 24 s on 16 vCPUs (Intel Xeon).", "Together these used 2.1 vCPU-hours."]}}